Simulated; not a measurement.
{"material": "an amorphous solid of 6.6% La₂O₃, 3.5% Nb₂O₅, 19.4% B₂O₃, 8.1% SiO₂, 62.4% MgO by moles", "nominal_atomic_percent": {"B": 12.8, "La": 4.37, "Mg": 20.53, "Nb": 2.29, "O": 57.34, "Si": 2.67}, "how_its_cells_were_made": "The learned potential PET-MAD-S 1.6 cooled 6 melts of about 102 atoms (starting temperature 2700 to 3300 K) at 74 to 91 K/ps, with its pressure corrected to DFT's, to 45% of their starting temperature, and then to 300 K in a few ps. VASP, in r²SCAN+rVV10 without spin, then relaxed each glass's atoms and volume at 0 K. Springs kept the hot anions from pairing. So fast a quench leaves more disorder than a real glass has, and the composition may really crystallise or unmix.", "cell": "Number 5 of 6. One cell's values scatter about the glass's.", "atoms_in_the_cell": {"B": 13, "La": 4, "Mg": 21, "Nb": 3, "O": 58, "Si": 2}, "structure": {"method": "A learned potential's quench, last relaxed in r²SCAN+rVV10 by our DFT code.", "cubic_cell_side_angstrom": 10.452, "positions_angstrom": {"B": [[9.85, 6.5, 7.14], [6.89, 7.3, 3.56], [7.33, 3.51, 10.16], [3.14, 9.89, 6.98], [0.1, 2.42, 7.81], [7.12, 0.67, 4.56], [6.18, 5.64, 9.47], [8.94, 9.57, 10.27], [3.95, 5.99, 6.84], [6.54, 2.93, 5.77], [3.97, 8.76, 3.06], [5.49, 2.68, 3.11], [7.03, 8.44, 9.17]], "La": [[0.3, 1.49, 0.52], [3.36, 5.35, 4.12], [2.98, 1.27, 3.54], [9.78, 5.21, 10.1]], "Mg": [[0.65, 9.62, 8.53], [8.54, 0.85, 7.69], [1.57, 7.37, 6.66], [5.27, 0.61, 6.64], [2.16, 4.89, 8.19], [3.02, 10.36, 0.59], [0.12, 6.42, 3.31], [4.57, 7.97, 8.76], [9.94, 10.34, 3.0], [7.89, 1.94, 2.01], [9.0, 4.0, 6.2], [8.78, 8.01, 1.78], [7.54, 4.53, 3.71], [2.66, 1.69, 8.52], [8.83, 8.58, 5.32], [6.2, 10.1, 2.39], [6.81, 6.25, 6.65], [1.47, 8.66, 3.84], [4.98, 3.67, 8.02], [5.14, 8.46, 5.36], [5.33, 6.49, 1.65]], "Nb": [[6.01, 0.74, 9.71], [1.84, 7.42, 0.32], [2.79, 3.9, 0.61]], "O": [[9.32, 10.41, 9.25], [9.34, 9.82, 1.11], [1.1, 3.1, 8.37], [3.25, 0.82, 6.81], [4.25, 9.63, 2.04], [8.46, 3.02, 0.28], [1.65, 7.44, 2.17], [4.38, 9.24, 7.06], [5.49, 6.56, 10.16], [2.98, 2.17, 1.23], [5.96, 9.18, 9.67], [6.17, 10.27, 5.07], [1.96, 9.22, 7.11], [1.57, 3.49, 3.65], [9.23, 2.76, 7.77], [6.88, 7.81, 8.01], [7.87, 0.37, 3.44], [8.72, 5.75, 7.01], [0.85, 0.15, 4.63], [7.11, 7.57, 4.91], [8.17, 8.43, 10.03], [3.77, 5.08, 1.66], [5.29, 1.34, 2.96], [7.07, 4.2, 5.64], [4.4, 7.47, 3.12], [3.27, 6.72, 7.77], [0.43, 8.06, 9.8], [1.94, 5.68, 10.06], [5.52, 2.57, 6.55], [6.61, 6.04, 3.13], [7.23, 4.92, 10.13], [6.97, 8.25, 2.56], [4.22, 0.87, 9.64], [6.7, 0.63, 7.98], [3.44, 3.57, 9.28], [4.53, 3.35, 3.82], [9.79, 2.14, 2.74], [6.95, 0.65, 0.85], [10.19, 2.46, 5.28], [0.43, 1.12, 7.29], [9.55, 4.56, 4.05], [0.53, 5.87, 7.64], [1.68, 0.42, 9.62], [6.64, 3.26, 2.61], [3.23, 8.47, 10.21], [9.04, 0.02, 5.98], [1.44, 0.07, 2.09], [9.83, 8.38, 3.59], [6.31, 2.8, 9.59], [3.39, 9.26, 4.23], [3.52, 4.68, 6.67], [9.62, 6.27, 1.53], [0.89, 3.77, 0.77], [1.56, 6.78, 4.76], [7.31, 1.97, 5.08], [9.97, 7.8, 6.74], [5.92, 5.31, 8.19], [4.82, 6.54, 5.92]], "Si": [[10.45, 3.2, 3.79], [10.4, 0.86, 5.72]]}}, "density": {"method": "The volume that VASP's r²SCAN+rVV10 gave after the learned potential's quench.", "known_error": "It was 4% from the measured density (root mean square) in 45 oxide glasses and dense films.", "g_per_cm3": 3.59}, "thermal_conductivity": {"method": "Calculated by the harmonic theory of Allen and Feldman, in r²SCAN+rVV10 without spin, by our plane-wave PAW DFT code. That relaxed the cell's atoms again at its volume, to 0.003 eV/Å, and found its force constants by perturbation theory, at 500 eV and Γ. They were interpolated to 4×4×4 wavevectors, with the long-ranged forces of the Born charges. A mode's diffusivity sums its couplings to the others by the heat flux, and we gave that sum's delta function a Gaussian's standard deviation of 1.3 meV, which is four spacings of the lower half of the modes. The modes have Bose–Einstein statistics, and the structure is frozen at every temperature. Anharmonicity, the long free paths of sound waves, any electrons' heat and a film's interfaces are left out.", "known_error": "It usually reads low, and it failed its check on films. For about 55 bulk oxide glasses at room temperature, it gave a median 0.8 of the measured value, and 0.65 to 1.1 for eight in ten. About a quarter of those were measured as diffusivities, which we multiplied by our own heat capacities. For 19 oxide and nitride films the median was 0.8 too, but that range was 0.5 to 1.6, and it predicted the changes between one laboratory's films no better than assuming none. In–Zn and In–Ga–Zn oxides read 0.45 to 0.75, and no oxide of Hf or Zr could be checked. Other temperatures are nearly unchecked, and the cold values can be much lower still, as Si₃N₄'s was at 100 K.", "at_300_k_w_per_m_k": 0.897, "along_x_y_and_z_at_300_k_w_per_m_k": [0.882, 0.988, 0.821], "by_temperature_w_per_m_k": {"100 K": 0.459, "150 K": 0.645, "200 K": 0.765, "250 K": 0.843, "300 K": 0.897, "400 K": 0.963, "500 K": 1.0, "600 K": 1.03}}, "dielectric_response": {"method": "Perturbation theory in r²SCAN+rVV10 by our DFT code, on a shifted 2×2×2 mesh, with the ions' part from the harmonic modes at Γ. One soft mode can dominate that part in a cell.", "known_error": "These weren't themselves checked against measurements. In 356 oxide cells both constants were a median 2% above those of a method in VASP, whose static constant erred by about 25% against measured oxides. That one was 1.6 to 1.8 times too high for five of nine films with much La or Zr, and only 0.4 to 0.6 of the four highest measured constants, those of Nb₂O₅, SrTa₂O₆, LaLuO₃ and a bismuth borate.", "electronic_dielectric_constant": 3.04, "static_dielectric_constant": 11.1, "mean_born_charges_e": {"B": 2.12, "La": 3.84, "Mg": 2.12, "Nb": 4.4, "O": -1.84, "Si": 3.09}}, "run_times": ["r²SCAN+rVV10 relaxation, perturbation theory with a field and Allen–Feldman sums in our DFT code (101 atoms): 441 s on 16 vCPUs (AMD EPYC)."]}